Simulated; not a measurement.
{"formula": "PmBiO4", "space_group": "C2/c", "property": "band gap", "method": {"name": "HSE06, without phonons or spin–orbit coupling, but for the values that name the coupling", "program": "our DFT code", "known_error": "In our tests on six semiconductors with 4f electrons in the core, HSE06's gap was narrower than the measured one, mostly an edge of absorption, by 0.35 eV on average and by up to 0.6."}, "notes": ["Real 4f levels can lie within the gap, and absorb light below it.", "Coordinates of k are in the reciprocal axes of the conventional cell.", "The remaining notes are on the crystal's structure and ground state.", "Pm is calculated as trivalent, with its 4f electrons held in the core, so their moment and levels are left out. Its PAW file is pslibrary's, regenerated with an added f projector that was set by agreement with VASP.", "The ground state's values with spin–orbit coupling are our DFT code's without it, plus the changes that VASP finds in r²SCAN, since our DFT code can't add it with our PAW files that hold 4f electrons in the core."], "structure": {"cell": {"a": 7.336, "b": 11.347, "c": 5.301, "beta": 130.31}, "sites": [["Pm", "4e", 0, 0.1357, 0.25], ["Bi", "4e", 0, 0.6005, 0.25], ["O", "8f", 0.1668, 0.2846, 0.666], ["O", "8f", 0.2399, 0.4718, 0.2248]], "relaxed_in": "r²SCAN", "starting_structure": "a calculated one from the Open Quantum Materials Database"}, "values": {"band_gap_eV": 2.28, "gap_type": "indirect", "valence_top_at": "zone-boundary point k = (0, 1, 0)", "conduction_bottom_at": "Γ", "least_direct_gap_eV": 2.36, "least_direct_gap_at": "Γ", "band_gap_with_spin_orbit_eV": 2.3, "least_direct_gap_with_spin_orbit_eV": 2.38}, "ground_state": {"method": "r²SCAN", "program": "our DFT code", "energy_above_hull_meV_per_atom": 8, "band_gap_eV": 1.27, "band_gap_with_spin_orbit_eV": 1.3, "magnetic_order_without_4f_moments": "none"}, "notes_on_the_results": {"notes": ["The gap with spin–orbit coupling is HSE06's, plus the 0.02 eV that the coupling adds to the gap in VASP's r²SCAN on this structure. That is only an estimate. The least direct gap with it is estimated in the same way. The coupling can't be added in our DFT code, since our PAW files with 4f electrons in the core are only scalar-relativistic.", "The remaining notes are on the crystal's structure and ground state.", "The crystal lies 8 meV per atom above another structure of this formula, one built by analogy with a form of PrBiO₄, in space group P2_1/c."]}, "run_times": {"this_property": ["Our DFT code, HSE06 single point with band energies (12 atoms, 90 k-points, bands at 5 k-points): 2.3 min on 16 vCPUs (Intel Xeon)."]}}